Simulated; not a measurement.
{"formula": "Cs2RbBi2Cl9", "space_group": "P321", "property": "band gap", "method": {"name": "HSE06, without phonons or spin–orbit coupling, but for the values that name the coupling", "program": "dft", "known_error": "In our tests on 56 compounds of Tl, Pb or Bi, HSE06 without spin–orbit coupling missed the measured gap by 0.5 eV on average, and was usually too wide."}, "notes": ["The change that spin–orbit coupling makes to the gap is from HSE06 made self-consistent with it.", "In our tests on 16 gaps under 4 eV, HSE06 with the coupling was 0.2 eV narrower than measured on average, and it can be 1 eV narrower in an ionic crystal."], "structure": {"cell": {"a": 7.523, "c": 9.361}, "sites": [["Cs", "2d", "1/3", "2/3", 0.3409], ["Rb", "1a", 0, 0, 0], ["Bi", "2d", "1/3", "2/3", 0.8105], ["Cl", "3e", 0.453, 0, 0], ["Cl", "6g", 0.152, 0.8204, 0.6632]], "relaxed_in": "r²SCAN+rVV10", "starting_structure": "a calculated one, made by putting other elements into a structure from the Materials Project or the Crystallography Open Database and relaxing it with the learned potential PET-OMat"}, "values": {"band_gap_eV": 3.93, "gap_type": "direct", "valence_top_at": "Γ", "conduction_bottom_at": "Γ", "least_direct_gap_eV": 3.93, "band_gap_with_spin_orbit_eV": 2.82, "gap_type_with_spin_orbit": "indirect", "least_direct_gap_with_spin_orbit_eV": 2.97}, "ground_state": {"method": "r²SCAN+rVV10", "program": "dft", "energy_above_hull_meV_per_atom": 15, "band_gap_eV": 3.47, "band_gap_with_spin_orbit_eV": 2.39, "magnetic_order": "none"}, "run_times": {"this_property": ["HSE06 single point with band energies, 2 runs (14 atoms, bands at 2 k-points): 30 s (18 k-points) and 34 s (9 k-points) on 16 vCPUs (Intel Xeon).", "HSE06+SOC single point with band energies (14 atoms, 9 k-points, bands at 2 k-points): 4.1 min on 16 vCPUs (Intel Xeon).", "Together these used 83 vCPU-minutes."]}}